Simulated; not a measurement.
{"formula": "HfZrTiNi3PdAs4", "space_group": "Pm", "property": "electric field gradients and quadrupole couplings", "method": {"name": "r²SCAN", "program": "our DFT code", "known_error": "In our tests on 74 crystals, 83 quadrupole couplings of various elements lay typically 10% from the measured ones, and within 25% four times in five, though small ones can be far off."}, "notes": ["The gradients are for atoms at rest. Vzz is the tensor's principal value of largest size. A coupling is the size of eQVzz/h, for the isotope's tabulated quadrupole moment Q (Stone, IAEA, INDC(NDS)-0833, 2021). A site's number counts its element's sites in the structure's order.", "Spin–orbit coupling is left out, which can move the gradients at and beside Hf. In our tests it moved some heavy elements' by next to nothing, and Bi's in Bi₂Se₃ by over half."], "caution": "Some of these results are doubtful; see the notes after them.", "structure": {"cell": {"a": 6.349, "b": 3.775, "c": 7.299, "beta": 90.77}, "sites": [["Hf", "1a", 0, 0, 0], ["Zr", "1b", 0.0663, 0.5, 0.3736], ["Ti", "1b", 0.5582, 0.5, 0.5093], ["Ni", "1a", 0.3796, 0, 0.2507], ["Ni", "1b", 0.1612, 0.5, 0.7521], ["Ni", "1b", 0.6675, 0.5, 0.1321], ["Pd", "1a", 0.8928, 0, 0.6297], ["As", "1a", 0.3001, 0, 0.5844], ["As", "1a", 0.7534, 0, 0.3058], ["As", "1b", 0.3015, 0.5, 0.0573], ["As", "1b", 0.7435, 0.5, 0.8205]], "relaxed_in": "r²SCAN", "starting_structure": "a calculated one from the Open Quantum Materials Database"}, "values": {"sites": {"Hf": {"Vzz_1e21_V_per_m2": -15.8, "asymmetry": 0.73, "isotope": "177Hf", "quadrupole_coupling_size_MHz": 1289, "highest_NQR_line_MHz": 261}, "Zr": {"Vzz_1e21_V_per_m2": -3.77, "asymmetry": 0.18, "isotope": "91Zr", "quadrupole_coupling_size_MHz": 16.0, "highest_NQR_line_MHz": 4.78}, "Ti": {"Vzz_1e21_V_per_m2": -1.51, "asymmetry": 0.75, "isotope": "49Ti", "quadrupole_coupling_size_MHz": 9.05, "highest_NQR_line_MHz": 1.82}, "Ni1": {"Vzz_1e21_V_per_m2": 1.79, "asymmetry": 0.73, "isotope": "61Ni", "quadrupole_coupling_size_MHz": 7.01, "highest_NQR_line_MHz": 3.81}, "Ni2": {"Vzz_1e21_V_per_m2": -2.12, "asymmetry": 0.32, "isotope": "61Ni", "quadrupole_coupling_size_MHz": 8.31, "highest_NQR_line_MHz": 4.22}, "Ni3": {"Vzz_1e21_V_per_m2": 1.52, "asymmetry": 0.32, "isotope": "61Ni", "quadrupole_coupling_size_MHz": 5.95, "highest_NQR_line_MHz": 3.03}, "Pd": {"Vzz_1e21_V_per_m2": null}, "As1": {"Vzz_1e21_V_per_m2": 10.6, "asymmetry": 0.4, "Vzz_axis": "towards a neighbouring Ni", "isotope": "75As", "quadrupole_coupling_size_MHz": 79.4, "highest_NQR_line_MHz": 40.7}, "As2": {"Vzz_1e21_V_per_m2": 4.05, "asymmetry": 0.05, "Vzz_axis": "towards a neighbouring Pd", "isotope": "75As", "quadrupole_coupling_size_MHz": 30.4, "highest_NQR_line_MHz": 15.2}, "As3": {"Vzz_1e21_V_per_m2": 0.3, "asymmetry": 1.0, "isotope": "75As", "quadrupole_coupling_size_MHz": 2.24, "highest_NQR_line_MHz": 1.29}, "As4": {"Vzz_1e21_V_per_m2": 14.3, "asymmetry": 0.84, "Vzz_axis": "at 47° to its shortest bond (to Ni)", "isotope": "75As", "quadrupole_coupling_size_MHz": 107, "highest_NQR_line_MHz": 59.6}}}, "ground_state": {"method": "r²SCAN", "program": "our DFT code", "energy_above_hull_meV_per_atom": 36, "magnetic_order": "none"}, "notes_on_the_results": {"notes": ["In 10²¹ V/m², Vzz comes out as +3.09 (asymmetry 0.11) at Pd. That isn't given as a value, since it's what is left of large parts that cancel, on which our codes have disagreed.", "By Löwdin's projections, As1's p orbital along the axis of Vzz holds 1.23 electrons, and the two across it 1.33 each on average; As2's p orbital along the axis of Vzz holds 1.31 electrons, and the two across it 1.33 each on average; As4's p orbital along the axis of Vzz holds 1.17 electrons, and the two across it 1.31 each on average. These counts move charge from anions to cations, so they compare only between sites with like neighbours, and to about 0.03 electron. In our tests an imbalance of under 0.2 electron followed the gradient poorly.", "The gradient at Ni1, Ni2 and Ni3 is less sure than the known error says. In our repeats of gradients over 0.3 × 10²¹ V/m² that passed our other checks, our DFT code's and VASP's sizes differed by over a quarter at 17 of 48 sites of Ni and 12 of 44 of Ir, against 4% of all others.", "At Hf, Zr, Ti, Ni1, Ni2 and Ni3, a coarser mesh of k-points may change the gradient by up to a quarter, or by 0.04 × 10²¹ V/m² where it is small.", "Where the asymmetry is near 1, Vzz's sign and axis say little."]}, "run_times": {"this_property": ["Our DFT code, r²SCAN single point with electric field gradients, 2 runs (11 atoms): 41 s (500 k-points) and 66 s (1,092 k-points) on 16 vCPUs (Intel Xeon).", "Our DFT code, r²SCAN single point (11 atoms, 500 k-points): 33 s on 16 vCPUs (Intel Xeon).", "Together these used 37 vCPU-minutes."]}}